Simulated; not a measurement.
{"material": "amorphous Cu₅₂Mo₄₈", "family": "amorphous metals", "design": {"base": "Cu", "second": "Mo", "second_percent": 48, "third": null, "third_percent": 0, "fourth": null, "fourth_percent": 0}, "nominal_atomic_percent": {"Cu": 52.0, "Mo": 48.0}, "method": "One cell of this glass, which learned potentials quenched from the melt and DFT then relaxed. One cell's values scatter about the glass's. So fast a quench leaves more disorder than a real glass has, and the composition may really crystallise or unmix. VASP then calculated the cells in r²SCAN at one k-point, without spin. A cell counts as relaxed if no force is over 0.15 eV/Å. A learned potential proposes how the ions follow a strain, and directions in which it slides are pinned. That can leave one cell's modulus a fifth too high. The moduli are Voigt's averages, an upper bound. Neighbours are counted within the mean of their solid-angle shells, and their means are over the atoms. The mean bond length averages each kind of bond's median. The formation energy is from the elements' crystals and molecules, whose runs had their own cutoff and k-meshes, with no correction.", "check_against_measurements": {"summary": "Against measurements on amorphous metals, this method's mean error, and its root-mean-square error in a change, were: density 3% high and 9% (31 cases); Young's modulus 9% low and 17% (58 cases, and 2 with no value). Over amorphous materials of all sorts, they were 1% high and 2% for 50 bond lengths, and 1% high and 13% for 53 coordination numbers. No formation energy or thermal conductivity was compared. Magnetisations were compared almost only for alloys rich in Fe, Co and Ni. The spins start parallel, so a dilute alloy can keep a moment here and really be no ferromagnet, as Co₄₅Y₅₅ did, with 0.12 T.", "properties": {"density": {"bar": "missed, with an error in a change of 9%, against a bar of 5.5% and 80% for predicting no change", "least_change_taken_as_resolved": "10%"}, "Young's modulus": {"bar": "missed, with an error in a change of 17% (20% among films), against a bar of 11% and 81% for predicting no change", "least_change_taken_as_resolved": "22%"}}}, "caution": "Some of these results are doubtful; see the notes after them.", "atoms_in_the_cell": {"Cu": 52, "Mo": 48}, "density_g_per_cm3": 9.462, "mean_coordination": 12.36, "mean_bond_length_angstrom": 2.69, "formation_energy_ev_per_atom": 0.32, "failures": ["It gave no elastic constants. The learned potential, which proposes the ions' moves, kept sliding into other minima."], "structure_from_the_learned_potential": {"cubic_cell_side_angstrom": 11.148, "positions_angstrom": {"Cu": [[5.558, 1.108, 7.832], [3.62, 5.696, 5.299], [9.219, 1.695, 5.586], [5.285, 9.521, 0.847], [7.13, 7.054, 8.482], [2.683, 8.968, 8.131], [6.438, 7.694, 10.656], [0.94, 5.337, 5.521], [10.602, 7.529, 5.513], [9.782, 3.958, 6.823], [1.204, 10.873, 7.88], [8.986, 7.191, 3.448], [6.821, 9.231, 2.694], [6.87, 0.376, 1.385], [7.953, 2.219, 7.642], [6.547, 8.415, 6.681], [1.515, 2.388, 9.055], [3.432, 0.246, 9.004], [3.144, 1.976, 7.17], [5.484, 6.198, 6.684], [0.485, 11.073, 1.413], [1.014, 3.187, 6.896], [0.077, 6.379, 3.356], [10.454, 0.562, 3.674], [9.369, 6.093, 8.134], [9.216, 0.762, 1.557], [4.002, 5.744, 2.73], [9.99, 10.165, 0.072], [8.889, 8.343, 7.275], [5.599, 4.706, 4.379], [6.578, 1.597, 5.654], [5.142, 9.879, 8.001], [3.455, 10.851, 6.678], [6.251, 7.283, 4.427], [7.235, 9.549, 9.05], [4.739, 0.195, 2.636], [3.72, 9.281, 10.201], [9.698, 5.047, 4.567], [9.025, 2.766, 3.359], [9.243, 9.654, 2.448], [2.209, 6.878, 6.907], [7.722, 3.739, 5.286], [4.647, 7.589, 8.572], [4.256, 1.339, 4.887], [7.69, 9.627, 0.32], [8.08, 6.389, 5.823], [8.366, 7.395, 1.181], [3.648, 0.178, 0.353], [1.465, 0.078, 10.268], [5.725, 0.091, 10.123], [6.178, 7.0, 1.956], [1.395, 9.122, 6.085]], "Mo": [[6.478, 2.457, 3.104], [1.322, 0.869, 5.457], [0.154, 7.983, 8.137], [2.349, 6.601, 9.624], [0.945, 4.264, 10.908], [10.181, 10.331, 6.016], [10.39, 1.503, 7.939], [4.116, 7.066, 0.29], [5.766, 10.234, 5.001], [2.128, 2.182, 0.572], [9.943, 4.873, 1.58], [7.924, 10.868, 6.945], [7.819, 0.203, 3.876], [8.235, 0.878, 10.067], [5.891, 4.612, 1.034], [1.833, 6.774, 1.315], [4.056, 2.686, 9.553], [2.069, 1.157, 3.084], [2.676, 3.392, 4.929], [10.584, 1.602, 10.492], [9.89, 10.372, 8.737], [7.93, 5.49, 10.665], [4.268, 8.359, 3.015], [5.319, 5.264, 9.35], [0.606, 9.419, 3.567], [11.146, 2.517, 1.947], [3.032, 10.182, 4.306], [4.073, 8.395, 5.867], [8.305, 9.114, 4.877], [4.036, 3.053, 2.772], [1.023, 8.775, 10.352], [1.697, 4.317, 2.668], [5.287, 3.536, 6.795], [9.433, 3.718, 9.668], [3.222, 4.587, 7.871], [10.84, 8.026, 1.353], [7.308, 4.657, 7.739], [10.713, 6.322, 10.508], [2.454, 9.408, 1.681], [6.563, 3.035, 9.641], [0.16, 2.974, 4.551], [3.436, 4.567, 0.289], [5.282, 2.188, 0.669], [8.219, 2.976, 0.817], [2.203, 7.442, 4.096], [9.157, 8.078, 9.879], [7.685, 4.995, 2.824], [0.58, 5.213, 8.348]]}}, "structure_relaxed_by_dft": {"cubic_cell_side_angstrom": 11.155, "positions_angstrom": {"Cu": [[5.614, 1.103, 7.911], [3.681, 5.903, 5.076], [9.391, 1.737, 5.612], [5.258, 9.515, 0.908], [7.144, 7.093, 8.502], [2.706, 8.971, 8.122], [6.417, 7.725, 10.677], [0.932, 5.453, 5.572], [10.613, 7.584, 5.426], [9.789, 3.949, 6.855], [1.242, 10.884, 7.816], [8.982, 7.237, 3.502], [6.814, 9.279, 2.741], [6.85, 0.366, 1.418], [7.927, 2.205, 7.559], [6.587, 8.421, 6.692], [1.525, 2.285, 9.008], [3.413, 0.238, 9.028], [3.143, 1.934, 7.185], [5.433, 6.184, 6.697], [0.541, 11.092, 1.411], [0.973, 3.157, 6.84], [11.13, 6.041, 3.307], [10.471, 0.72, 3.685], [9.389, 6.12, 8.119], [9.213, 0.716, 1.542], [3.996, 5.755, 2.67], [10.039, 10.139, 0.102], [8.963, 8.4, 7.314], [5.615, 4.68, 4.35], [6.524, 1.552, 5.677], [5.192, 9.878, 7.994], [3.5, 10.849, 6.671], [6.347, 7.32, 4.433], [7.284, 9.611, 9.09], [4.688, 0.17, 2.651], [3.737, 9.285, 10.213], [9.575, 5.074, 4.729], [9.033, 2.825, 3.413], [9.197, 9.654, 2.43], [2.391, 6.823, 6.93], [7.663, 3.689, 5.289], [4.655, 7.59, 8.603], [4.228, 1.335, 4.88], [7.694, 9.636, 0.345], [8.082, 6.485, 5.943], [8.44, 7.363, 1.18], [3.569, 0.123, 0.373], [1.31, 0.064, 10.2], [5.713, 0.069, 10.198], [6.185, 7.064, 1.954], [1.446, 9.001, 6.068]], "Mo": [[6.442, 2.395, 3.085], [1.336, 0.89, 5.447], [0.209, 7.949, 8.225], [2.382, 6.6, 9.626], [0.954, 4.239, 10.753], [10.388, 10.348, 6.026], [10.352, 1.494, 7.984], [4.087, 7.099, 0.324], [5.769, 10.239, 4.982], [2.148, 2.144, 0.503], [9.906, 4.731, 1.425], [7.874, 10.825, 6.936], [7.881, 0.312, 3.907], [8.225, 0.876, 9.995], [5.901, 4.667, 1.063], [1.78, 6.646, 1.292], [4.108, 2.65, 9.6], [2.059, 1.22, 3.099], [2.828, 3.518, 5.107], [10.553, 1.734, 10.577], [9.996, 10.351, 8.763], [7.862, 5.457, 10.635], [4.261, 8.333, 3.128], [5.355, 5.281, 9.348], [0.496, 9.603, 3.633], [11.101, 2.501, 1.875], [2.966, 10.196, 4.319], [4.164, 8.43, 5.846], [8.358, 9.233, 4.941], [4.027, 3.078, 2.838], [1.074, 8.744, 10.434], [1.762, 4.245, 2.486], [5.272, 3.516, 6.797], [9.345, 3.715, 9.514], [3.158, 4.463, 7.996], [10.919, 8.024, 1.564], [7.304, 4.655, 7.758], [10.683, 6.33, 10.551], [2.469, 9.378, 1.703], [6.624, 2.994, 9.669], [0.285, 3.256, 4.357], [3.452, 4.563, 0.268], [5.198, 2.152, 0.7], [8.07, 2.905, 0.933], [1.96, 7.447, 3.898], [9.175, 8.091, 9.905], [7.749, 5.048, 2.749], [0.606, 5.217, 8.306]]}}, "notes_on_the_results": {"known_limit": "A later test found that the cells of amorphous Cu₅₂Mo₄₈ have partly unmixed. On average, Cu is 69% of the atoms in a cell's richer half and 33% in the other, where a random mix would give about 60% and 44%. The means over the cells may therefore depend on their size, and needn't be a uniform film's. This method's moduli of metallic glasses are probably too high for r²SCAN, because DFT's stresses are taken along the ions' moves that a learned potential proposes. "}, "run_times": ["melt and quench on the learned potential PET-MAD-S 1.6 (with VASP's single points, to correct its pressure), 6 runs (100 atoms): 9,777 to 11,696 s each on 4 vCPUs (AMD EPYC).", "r²SCAN relaxation in VASP, 6 runs (100 atoms): 1,880 to 5,552 s each on 16 vCPUs (AMD EPYC, Intel Xeon).", "r²SCAN elastic constants in VASP, 5 runs (100 atoms): 1,992 to 2,865 s each on 16 vCPUs (AMD EPYC).", "r²SCAN elastic constants in VASP, with no result: 958 s on 16 vCPUs (Intel Xeon)."]}